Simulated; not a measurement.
{"formula": "Hf4Ga3Al", "space_group": "Pmm2", "property": "Bader charges", "method": {"name": "r²SCAN, with Bader's analysis of the density", "program": "our DFT code", "known_error": "In our tests on over 100 crystals, our DFT code's and VASP's mean charges of an element differed by 0.01 e in the median, and by about 0.3 e at most, in perchlorates, where our DFT code's match a calculation with all the electrons."}, "notes": ["Sites are numbered by element in the order of the structure's list, and are given only where an element's atoms differ by 0.05 e or more.", "A Bader charge is not an oxidation state: in a salt it's usually smaller, and in an alloy it also counts how the atoms share the space.", "Our own script averages the atoms' charges, and gives any maximum of the density on a bond between two like atoms of a non-metal or metalloid to those atoms.", "Electrons between the atoms, as in an electride, count as an atom's unless the density has a maximum there.", "The values leave out spin–orbit coupling."], "structure": {"cell": {"a": 3.793, "b": 3.893, "c": 10.103}, "sites": [["Hf", "1a", 0, 0, 0], ["Hf", "1b", 0, 0.5, 0.4977], ["Hf", "1c", 0.5, 0, 0.7098], ["Hf", "1d", 0.5, 0.5, 0.2112], ["Ga", "1a", 0, 0, 0.2747], ["Ga", "1b", 0, 0.5, 0.7721], ["Ga", "1c", 0.5, 0, 0.4363], ["Al", "1d", 0.5, 0.5, 0.9329]], "relaxed_in": "r²SCAN", "starting_structure": "a calculated one from the Alexandria database"}, "values": {"mean_charges_e": {"Hf": 1.3, "Ga": -1.62, "Al": -0.36}, "charges_of_unlike_sites_e": {"Hf1": 1.16, "Hf2": 1.37, "Hf3": 1.36, "Hf4": 1.32, "Ga1": -1.35, "Ga2": -2.13, "Ga3": -1.37}, "mean_basin_volumes_Å3": {"Hf": 16.5, "Ga": 22.0, "Al": 17.2}}, "ground_state": {"method": "r²SCAN", "program": "our DFT code", "energy_above_hull_meV_per_atom": 22, "magnetic_order": "none"}, "run_times": {"this_property": ["Our DFT code, r²SCAN single point with Bader charges (8 atoms, 616 k-points): 74 s on 4 vCPUs (AMD EPYC)."]}}